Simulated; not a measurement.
{"formula": "CaAu11In", "space_group": "C2/m", "property": "plasma frequency and Fermi velocity", "method": {"name": "r²SCAN", "program": "The DFT code and BoltzTraP2 26.3.1", "known_error": "In our tests on 28 metals, its plasma frequencies missed the measured ones by 13% in the median and were mostly too high, most of all in the magnets Fe and FeSn, at 1.7 and 2.6 times the measured."}, "notes": ["BoltzTraP2 interpolated the bands from 4945 irreducible k-points. The sums over the Fermi surface are at 300 K, without spin–orbit coupling. The plasma frequency is Drude's, unscreened. All electrons are taken to have one mean free path λ, which isn't calculated. Correlations that make electrons heavier are left out."], "values": {"plasma_frequency_eV": 5.17, "rms_fermi_velocity_1e5_m_per_s": 8.53, "resistivity_times_mean_free_path_1e-16_ohm_m2": 16.7, "lowest_plasma_frequency_eV": 4.5, "highest_plasma_frequency_eV": 5.87, "resistivity_times_mean_free_path_along_best_axis_1e-16_ohm_m2": 13.3, "resistivity_times_mean_free_path_along_worst_axis_1e-16_ohm_m2": 20.7}, "structure": {"cell": {"a": 5.613, "b": 12.898, "c": 7.47, "beta": 110.8}, "sites": [["Ca", "2a", 0, 0, 0], ["Au", "2c", 0, 0, 0.5], ["Au", "4e", 0.25, 0.25, 0], ["Au", "8j", 0.0989, 0.3926, 0.2141], ["Au", "8j", 0.1599, 0.1753, 0.34], ["In", "2d", 0, 0.5, 0.5]], "relaxed_in": "r²SCAN", "starting_structure": "a calculated one from the Alexandria database"}, "ground_state": {"method": "r²SCAN", "program": "dft", "energy_above_hull_meV_per_atom": 35, "magnetic_order": "none"}, "notes_on_the_results": {"notes": ["The plasma frequency is 5.87 eV along [10−1], 5.06 along b and 4.50 at 18° from [101], with a root mean square of 5.17. On their own k-mesh, these sums have 0.27 states per eV and atom at the Fermi level.", "The resistivity times λ is 13.3 × 10⁻¹⁶ Ω m² at 3° from [10−1], 17.7 along b and 20.7 at 14° from [101], with a harmonic mean of 16.7."]}, "run_times": {"this_property": ["r²SCAN single point with band energies, 16 runs (13 atoms, 192 k-points): from 30 s (bands at 110 k-points) to 88 s (bands at 320 k-points) on 16 vCPUs, summing to 16 min.", "BoltzTraP2, band interpolation and Boltzmann transport, 4 runs (13 atoms, 5 bands): from 6 s (110 irreducible k-points) to 15 s (1,845 irreducible k-points) on 4 vCPUs (AMD EPYC), summing to 35 s.", "BoltzTraP2, band interpolation and Boltzmann transport (13 atoms, 5 bands, 4,945 irreducible k-points): 66 s on 32 vCPUs (AMD EPYC).", "Together these used 5.0 vCPU-hours."]}}